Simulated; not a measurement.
{"reaction": "Si(allyl)Cl3 → SiCl3 + allyl", "what": "Loss of allyl from (allyl)trichlorosilane as a radical, in the gas", "ligands": {"allyl": "allyl"}, "about": "Each species is calculated as one uncharged molecule in vacuum, in its lowest form found, whatever its form in a real solid, liquid or vapour. Molecules are chosen to fill series, and some have never been made.", "series": ["Loss of allyl from M(allyl)Cl3 as a radical, in the gas", "Loss of X from SiCl3X as a radical, in the gas", "Loss of allyl from Si(allyl)Z3 as a radical, in the gas"], "method": {"program": "The DFT code, in Gaussian basis sets, with all electrons and scalar relativity (X2C).", "structures": "Shapes, conformers and spins were searched with the learned potential OrbMol-v2. The lowest few of each spin were then relaxed in PBE0-D3(BJ), which also gave the harmonic vibrations. That used x2c-TZVPPall on C and H, and the energies' basis on other atoms.", "energies": "Single points on those structures, each with a search for lower electronic states, in x2c-TZVPPall (quadruple zeta from K on) with added diffuse functions, and with no counterpoise correction. Open shells are unrestricted, and so is a singlet where that lowers it. Each species has the spin that is lowest in ωB97M-V, which is the main method. ωB97M(2) is a double hybrid.", "CCSD(T)": "On restricted Hartree–Fock orbitals, in x2c-TZVPPall, plus MP2's change on going to x2c-QZVPPall with added diffuse functions. Hf to Hg instead have cc-pwCVTZ-PP and cc-pwCVQZ-PP, with core potentials. The valence is correlated, with any shells just under it, and the rest is frozen. It isn't extrapolated to a complete basis. Where CCSD(T)'s reference wasn't Hartree–Fock's lowest determinant, both runs of MP2 kept that reference, by maximum overlap. ", "thermal_terms": "An ideal gas at 1 bar, of rigid rotors with PBE0-D3(BJ)'s unscaled harmonic vibrations. The entropy of modes under about 100 cm⁻¹ is damped by Grimme's formula. Only one conformer counts, so entropies and free energies of floppy molecules are rough. All the methods share these terms, and the spin–orbit shift.", "charges_and_bond_orders": "Intrinsic charges and spin populations come from the DFT code's own form of intrinsic atomic orbitals, and bond orders are Wiberg–Mayer indices in similar orbitals.", "spin_orbit_coupling": "Only degenerate radicals' first-order lowering is counted, from their PBE0 orbitals, or for a free atom from the DFT code's built-in PBE atom."}, "check_against_measurements": "This reaction counts as unchecked, as the check had too few cases like it. On 36 measured main-group bond enthalpies (nearly all to H, halogens or alkyls, and none of them to Ga or In), ωB97M-V is off by a mean of 10 kJ/mol (3.1%), and passes the marks that were set beforehand.", "check_of_the_search": "Of 139 random reactions that were searched again, with 2.5 times the effort and other random starts, 0 of 263 species and 2 of 32 saddles came out over 4 kJ/mol lower. The largest fall in a barrier was 41 kJ/mol (13%). The reaction enthalpies moved by a mean of 0.1 kJ/mol (0.04%). That leaves out 1 whose repeat hadn't ended.", "doubts": ["Some of these results are doubtful; see the notes after them."], "products_less_reactants": {"enthalpy_at_298_K_kJ_per_mol": {"ωB97M-V": 328.2, "PBE0-D3(BJ)": 304.0, "r²SCAN-D4": 282.4, "ωB97M(2)": 331.8, "CCSD(T)": 324.5}, "agreement": "The 5 values agree on its sign. They span 49 kJ/mol, or 15% of ωB97M-V's.", "its_parts_kJ_per_mol": {"ωB97M-V electronic energy": 340.4, "spin–orbit shift": 0.0, "PBE0-D3(BJ) zero-point energy": -13.7, "heating to 298 K": 1.5}, "PBE0-D3(BJ)_entropy_at_298_K_J_per_mol_K": 169, "ωB97M-V_Gibbs_energy_at_1_bar_kJ_per_mol": {"298 K": 278, "500 K": 241, "700 K": 205}, "D3(BJ)_dispersion's_part_of_PBE0's_value_kJ_per_mol": 14.1}, "the_broken_bond_in_PBE0-D3(BJ)": {"ligand": "allyl", "binds": "by 1 of its 3 possible donor atoms", "distances_Å": {"Si–C": [1.859, 2.79, 3.718]}, "sum_of_those_bonds'_orders": 0.87, "relaxed_force_constant_N_per_m": 285, "ligand's_intrinsic_charge_e": -0.24, "ligand's_Bader_charge_e": -0.63, "electronic_energy_to_part_the_unrelaxed_fragments_kJ_per_mol": 379, "their_relaxation_afterwards_kJ_per_mol": {"the rest": 0, "the ligand": -63}}, "ceilings_on_the_rate": {"method": "A rough ceiling, as no path was searched: the equilibrium constant, times the rate at which the two products would rejoin if every collision of hard spheres 5 Å across did so, and at most kT/h. A barrier to rejoining, a change of spin or the need to line up makes the real rate lower, perhaps by powers of ten. It's the forward rate alone, in the high-pressure limit, so a small molecule at a reactor's pressure can be far slower, and a surface far faster. The rates aren't checked against measurements, and an error of 10 kJ/mol changes one 8-fold at 300 °C. The methods share their entropies, whose error can be tenfold too, and isn't in the spread.", "200 °C": {"log10_of_the_rate_per_s": {"ωB97M-V": -17.4, "PBE0-D3(BJ)": -14.7, "r²SCAN-D4": -12.3, "ωB97M(2)": -17.8, "CCSD(T)": -16.9}, "spread_across_methods_in_powers_of_ten": 5.5, "in_ωB97M-V": {"set_by": "the products' parting", "ΔH_kJ_per_mol": 327, "log10_of_the_prefactor_of_exp(−ΔH/RT)_per_s": 18.8}}, "300 °C": {"log10_of_the_rate_per_s": {"ωB97M-V": -11.0, "PBE0-D3(BJ)": -8.8, "r²SCAN-D4": -6.8, "ωB97M(2)": -11.3, "CCSD(T)": -10.7}, "spread_across_methods_in_powers_of_ten": 4.5, "in_ωB97M-V": {"set_by": "the products' parting", "ΔH_kJ_per_mol": 326, "log10_of_the_prefactor_of_exp(−ΔH/RT)_per_s": 18.7}}, "400 °C": {"log10_of_the_rate_per_s": {"ωB97M-V": -6.6, "PBE0-D3(BJ)": -4.7, "r²SCAN-D4": -3.0, "ωB97M(2)": -6.8, "CCSD(T)": -6.3}, "spread_across_methods_in_powers_of_ten": 3.8, "in_ωB97M-V": {"set_by": "the products' parting", "ΔH_kJ_per_mol": 325, "log10_of_the_prefactor_of_exp(−ΔH/RT)_per_s": 18.7}}}, "species": [{"species": "Si(allyl)Cl3", "name": "(allyl)trichlorosilane", "formula": "C3H5Cl3Si", "spin": "singlet", "starts_relaxed": {"by the learned potential": 32, "by DFT, until clearly higher": 2}, "in_PBE0-D3(BJ)": {"bonds_to_the_centre": [{"ligand": "allyl", "count": 1, "binds": "by 1 of its 3 possible donor atoms", "distances_Å": {"Si–C": [1.859, 2.79, 3.718]}, "sum_of_those_bonds'_orders": 0.87, "relaxed_force_constant_N_per_m": 285, "ligand's_intrinsic_charge_e": -0.24}, {"ligand": "Cl", "count": 3, "distances_Å": {"Si–Cl": 2.035}, "bond_order": 0.9, "relaxed_force_constant_N_per_m": 291, "ligand's_intrinsic_charge_e": -0.3}], "angles_degrees": {"Cl–Si–Cl": [108, 109], "Cl–Si–allyl": [110, 111]}, "centre's_charge_e": {"intrinsic": 1.16, "Bader": 2.9}, "dipole_moment_D": 1.79, "highest_filled_level_eV": -7.66, "orbital_gap_eV": 7.11, "zero_point_energy_kJ_per_mol": 200.7, "entropy_at_298_K_J_per_mol_K": 408, "strongest_harmonic_infrared_bands_[cm⁻¹,km/mol]": [[585, 125], [595, 161], [632, 93], [790, 42], [954, 56]], "atoms_Å": "Si 0.000 0.000 0.000; C 1.774 0.437 -0.343; C 2.705 -0.685 -0.031; C 3.292 -1.451 -0.939; H 1.829 0.723 -1.397; H 1.995 1.325 0.256; H 2.875 -0.884 1.024; H 3.140 -1.291 -2.001; H 3.943 -2.266 -0.650; Cl -0.619 -1.510 -1.215; Cl -1.192 1.623 -0.327; Cl -0.231 -0.593 1.937"}}, {"species": "SiCl3", "name": "silicon trichloride", "formula": "Cl3Si", "spin": "doublet", "⟨S²⟩_in_ωB97M-V": 0.752, "starts_relaxed": {"by the learned potential": 16, "by DFT, until clearly higher": 3}, "in_PBE0-D3(BJ)": {"bonds_to_the_centre": [{"ligand": "Cl", "count": 3, "distances_Å": {"Si–Cl": 2.043}, "bond_order": 0.97, "relaxed_force_constant_N_per_m": 277, "ligand's_intrinsic_charge_e": -0.28}], "angles_degrees": {"Cl–Si–Cl": [109]}, "centre's_charge_e": {"intrinsic": 0.83, "Bader": 2.2}, "centre's_intrinsic_spin_population": 0.73, "dipole_moment_D": 0.56, "highest_filled_level_eV": -7.11, "orbital_gap_eV": 3.62, "zero_point_energy_kJ_per_mol": 13.2, "entropy_at_298_K_J_per_mol_K": 320, "strongest_harmonic_infrared_bands_[cm⁻¹,km/mol]": [[162, 2], [237, 5], [470, 19], [586, 336]], "atoms_Å": "Si 0.000 0.000 0.000; Cl 1.492 -1.090 -0.872; Cl 0.584 1.951 0.158; Cl -0.384 -0.747 1.862"}}, {"species": "allyl", "name": "allyl radical", "formula": "C3H5", "smiles": "[CH2]C=C", "spin": "doublet", "⟨S²⟩_in_ωB97M-V": 0.783}], "notes_on_the_results": {"doubts": ["The DFT code warned of allyl in CCSD(T) (reference not lowest), so that method's value is less sure."]}, "run_times": ["search over shapes, conformers and spins, with the learned potential OrbMol-v2, 3 runs (4 to 12 atoms): 11 to 87 s each on 4 vCPUs (AMD EPYC).", "PBE0-D3(BJ) relaxations and vibrations, in the DFT code (12 atoms): 119 s on 8 vCPUs (AMD EPYC).", "single points in four functionals, with PBE0's charges and bond orders, in the DFT code (12 atoms): 62 s on 8 vCPUs (AMD EPYC).", "PBE0-D3(BJ) relaxations and vibrations, in the DFT code, 2 runs (4 to 8 atoms): 36 to 69 s each on 4 vCPUs (AMD EPYC).", "single points in four functionals, with PBE0's charges and bond orders, in the DFT code, 2 runs (4 to 8 atoms): 14 to 15 s each on 4 vCPUs (AMD EPYC).", "CCSD(T) in a triple-zeta basis, and MP2 in a quadruple-zeta one, in the DFT code (12 atoms): 92 s on 16 vCPUs (AMD EPYC).", "CCSD(T) in a triple-zeta basis, and MP2 in a quadruple-zeta one, in the DFT code, 3 runs (4 to 8 atoms): 19 to 34 s each on 8 vCPUs (AMD EPYC).", "PBE0-D3(BJ) single points of the two unrelaxed fragments, in the DFT code (4 atoms): 6 s on 4 vCPUs (AMD EPYC)."]}